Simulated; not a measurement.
{"formula": "Co2FeGe", "space_group": "Fm-3m", "property": "relaxed structure and ground state", "method": {"name": "PBEsol", "program": "dft", "in_general": "The crystal is relaxed with density functional theory in a plane-wave PAW code, using PBEsol, a GGA functional, with spin. DFT starts from a learned potential's guess (PET-MAD or PET-OMat) where that lies near the starting structure, and from the starting structure too where the guess goes far. A few collinear magnetic orders are tried wherever a moment survives, and the relaxation keeps the starting symmetry unless such an order lowers it. All this is at 0 K, for perfectly ordered crystals, without zero-point energy, spin–orbit coupling, a Hubbard U or long-range dispersion forces."}, "values": {"volume_Å3_per_atom": 11.28, "density_g_per_cm3": 9.07, "formation_energy_eV_per_atom": -0.176, "band_gap_eV": 0.0, "magnetic_order": "ferromagnetic", "net_spin_moment_μB_per_formula_unit": 5.45, "largest_atomic_spin_moment_μB": 2.76}, "structure": {"cell": {"a": 5.651}, "sites": [["Co", "8c", 0.25, 0.25, 0.25], ["Fe", "4a", 0, 0, 0], ["Ge", "4b", 0.5, 0.5, 0.5]], "relaxed_in": "PBEsol", "starting_structure": "a calculated one from the Materials Project", "before_relaxation": {"space_group": "Fm-3m", "cell": {"a": 5.703}, "sites": [["Co", "8c", 0.25, 0.25, 0.25], ["Fe", "4a", 0, 0, 0], ["Ge", "4b", 0.5, 0.5, 0.5]]}}, "notes_on_the_results": {"notes": ["Relaxed Co₂FeGe: space group Fm-3m, 4 atoms in the primitive cell, 11.28 Å³ per atom, 9.07 g/cm³", "Neighbours: Co has 4 Fe at 2.45 Å, 4 Ge at 2.45 Å and 6 Co at 2.83 Å. Fe has 8 Co at 2.45 Å and 6 Ge at 2.83 Å. Ge has 8 Co at 2.45 Å and 6 Fe at 2.83 Å. The shortest Fe–Fe distance is 4.00 Å and Ge–Ge 4.00 Å.", "Formation energy: −0.176 eV per atom, from ferromagnetic hcp Co (space group P6_3/mmc), hcp Fe (space group P6_3/mmc, antiferromagnetic in PBEsol, unlike the real metal; PBEsol puts this form 37 meV per atom lower than bcc Fe) and Ge (space group Fd-3m).", "Magnetism: ferromagnetic, with a net moment of 5.45 μB per formula unit (μ₀M = 1.407 T). The moments within atomic spheres, whose radii are about 0.4 of each atom's shortest bond and so grow with it, are Co 1.34, Fe 2.76 μB.", "This is the lowest state found from nine collinear starts. On the structure relaxed from parallel spins, rougher runs with fewer k-points give the states these energies in meV per Co or Fe atom, by the share of pairs that are opposed: parallel, 0; 1/4 of Co–Fe at 2.45 Å and 1/3 of Co–Co at 2.83 Å (1.0 μB on Co), +76; 1/4 of Co–Fe at 2.45 Å and half of Co–Co at 2.83 Å (0.9 μB on Co), +88. With each relaxed and with the full k-points, the best other state of short period lies 76 meV per Co or Fe atom higher. An order that turns over less often, as with two layers up and two down, or unevenly, as with one spin in four, lies closer to parallel spins, at +58 meV per Co or Fe atom with the full k-points, but isn't counted as the best other state. The list leaves out further states, from +125 up.", "Band gap (PBEsol): none, so it is a metal. The density of states at the Fermi level, averaged over about 0.1 eV, is 0.90 per eV per atom. Its spin polarisation is 58%, in favour of the minority spin."]}, "run_times": {"this_calculation": ["PBEsol single point, 9 runs: from 3 s (4 atoms, 6×6×6 k-mesh, spin-polarised) to 13 s (16 atoms, 256 k-points, spin-polarised, light settings) on 4 vCPUs, summing to 67 s.", "PBEsol single point (16 atoms, 500 k-points, spin-polarised): 11 s on 16 vCPUs (AMD EPYC).", "PBEsol relaxation, 2 runs (4 atoms, spin-polarised): 5 s (9×9×9 k-mesh, 6 steps) and 15 s (17×17×17 k-mesh, 4 steps) on 4 vCPUs.", "PBEsol relaxation, 3 runs (spin-polarised): from 6 s (8 atoms, 500 k-points, 6 steps) to 12 s (16 atoms, 210 k-points, 9 steps) on 16 vCPUs (AMD EPYC), summing to 27 s.", "PBEsol single point, 3 runs (spin-polarised, light settings): from 4 s (4 atoms, 9×9×9 k-mesh) to 31 s (8 atoms, 512 k-points) on 4 vCPUs, summing to 42 s.", "PBEsol single point with band energies (4 atoms, 17×17×17 k-mesh, bands at 177 k-points, spin-polarised): 9 s on 4 vCPUs (AMD EPYC).", "Together these used 19 vCPU-minutes."]}}